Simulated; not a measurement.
{"formula": "MgV2O4", "space_group": "C2/c", "property": "relaxed structure and formation energy", "method": {"name": "r²SCAN+U (U = 1 eV on V)", "program": "dft", "known_error": "On oxides and halides with a U in our tests, it missed measured formation enthalpies by 0.03 eV per atom and volumes by 1% on average. Its competing phases and elements may have used any of our builds. Put on one zero, their energies agreed within 0.13 meV per atom in nine of ten, but about one magnetic run in fifty ended in another state."}, "notes": ["A learned potential took the relaxation's first steps, and DFT finished it. No distortion of lower symmetry was looked for, except any that an order of spins or orbitals brings, so the crystal may be unstable against one.", "The hull is built from a list of measured and predicted phases of these elements, in the same method. Most of those were relaxed by a learned potential and then loosely by DFT, which in a few left the potential's cell as it was.", "The energies of the metals with a U, and of O₂, F₂ and Cl₂, each have a shift that is fitted to measured formation enthalpies.", "A label such as V1 counts that element's sites, in the structure's order.", "The formation energy is relative to hcp Mg, V's fitted energy and O₂'s fitted energy.", "Its gap is called direct or indirect in the zone of the magnetic cell, which is twice as large as the crystal's primitive cell and folds its bands.", "In our tests on oxides, the gap in r²SCAN with a U missed measured ones by 0.5 eV on average, and was about as often too wide as too narrow.", "r²SCAN+U can choose the wrong magnetic order, or give one to a crystal that really has none.", "With a U, an order of the d orbitals can distort a crystal far more than it really does."], "caution": "Some of these results are doubtful; see the notes after them.", "values": {"formation_energy_eV_per_atom": -2.637, "energy_above_hull_meV_per_atom": 64, "band_gap_eV": 1.19, "gap_is_direct": false, "least_direct_gap_eV": 1.23, "density_g_per_cm3": 4.25, "volume_Å3_per_atom": 10.62, "magnetic_order": "antiferromagnetic", "kind_of_order_is_decided_in_this_method": true, "net_moment_μB_per_formula_unit": 0.0, "dimensions_of_bonding": 3, "is_polar": false, "nearest_neighbours_Å": {"V–O": 1.9, "Mg–O": 2.06}, "neighbours": {"Mg": "6 O (2 at 2.06, 2 at 2.07 and 2 at 2.08 Å) [MgO₆ octahedron, angles 85 to 95°]", "V1": "6 O (2 at 1.99, 2 at 2.02 and 2 at 2.08 Å) [VO₆ octahedron]", "V2": "4 O (2 at 1.90 and 2 at 1.93 Å) [VO₄ tetrahedron]", "O1": "2 V at 1.90 and 1.99 Å and 2 Mg at 2.06 and 2.07 Å", "O2": "3 V (1 at 1.93, 1 at 2.02 and 1 at 2.08 Å) and 1 Mg at 2.08 Å"}, "shortest_distances_of_other_pairs_Å": {"Mg–V": 2.96, "V–V": 2.97, "Mg–Mg": 2.99}, "lowest_mixture_of_other_formulas": [{"formula": "V2O3", "space_group": "C2/c", "share_of_atoms": 0.714, "formation_energy_eV_per_atom": -2.517, "structure_is_from": "the Materials Project"}, {"formula": "MgO", "space_group": "Fm-3m", "share_of_atoms": 0.286, "formation_energy_eV_per_atom": -3.047, "structure_is_from": "the Materials Project"}], "energy_above_that_mixture_meV_per_atom": 31}, "measured": ["Measured on MgV2O4 (magnesiocoulsonite, Fd-3m): density 4.31 g/cm³.", "Measured on MgV2O4 (magnesiocoulsonite, spinel, Fd-3m): density 4.31 g/cm³ (natural mineral).", "Measured on MgV2O4 (Fd-3m): volume 10.66 Å³/atom (diffraction)."], "structure": {"cell": {"a": 8.364, "b": 8.391, "c": 5.933, "beta": 134.43}, "sites": [["Mg", "4c", 0.25, 0.25, 0], ["V", "4a", 0, 0, 0], ["V", "4e", 0, 0.3701, 0.25], ["O", "8f", 0.0021, 0.2375, 0.5124], ["O", "8f", 0.2363, 0.0027, 0.9899]], "relaxed_in": "r²SCAN+U (U = 1 eV on V)", "before_relaxation": {"source": "a calculated one from the Alexandria database", "space_group": "Imma", "cell": {"a": 6.056, "b": 6.1, "c": 8.48}, "sites": [["Mg", "4c", 0.25, 0.25, 0.25], ["V", "4a", 0, 0, 0], ["V", "4e", 0, 0.25, 0.6303], ["O", "8h", 0, 0.0118, 0.2377], ["O", "8i", 0.2343, 0.25, 0.0028]]}}, "notes_on_the_results": {"notes": ["The crystal's structure is within 0.1 Å of space group Imma.", "The crystal's relaxation began in space group Imma with 14 atoms in the primitive cell, and didn't keep that symmetry.", "Through its 6 O, Mg shares edges with 2 Mg and 4 V, and corners with 6 V. Through its 6 O, V1 shares edges with 4 Mg and 2 V, and corners with 6 V (V–O–V 123 to 124°). Through its 4 O, V2 shares corners with 6 Mg and 6 V (V–O–V 123 to 124°).", "The crystal lies 64 meV per atom above another structure of this formula, one from the Materials Project in space group I4_1/a. That structure has a formation energy of −2.700 eV per atom and 10.7 Å³ per atom, and is listed with 14 atoms in its primitive cell. On its own mesh of k-points, that structure's gap is 1.4 eV in r²SCAN+U (a full calculation may find another magnetic order, and a gap that differs by about 1 eV).", "Occupations of the d shells' natural orbitals, out of 1 for each spin, with U = 1 eV on V: V1, majority 0.98, 0.97, 0.28, 0.22, 0.17 and minority 0.23, 0.20, 0.10, 0.08, 0.07; V2, majority 0.98, 0.97, 0.22, 0.21, 0.20 and minority 0.18, 0.17 × 2, 0.09 × 2.", "The electrons with a U may settle in several states, and this is the lowest that a search found in this cell. The orbitals with a U have less symmetry than the starting structure, and the atoms were free to follow."]}, "run_times": {"relaxation_and_ground_state": ["The learned potential PET-OMat, first guess at the structure, which DFT may not use (14 atoms): 13 s on 4 vCPUs (AMD EPYC).", "r²SCAN+U single point, 14 runs: from 6 s (14 atoms, 72 k-points, light settings) to 20 s (28 atoms, 36 k-points, spin-polarised, light settings) on 4 vCPUs (AMD EPYC), summing to 2.9 min.", "r²SCAN+U single point, 12 runs (spin-polarised): from 7 s (28 atoms, 24 k-points, light settings) to 37 s (28 atoms, 144 k-points) on 16 vCPUs (AMD EPYC), summing to 3.1 min.", "r²SCAN+U search for the lowest filling of the orbitals, 2 runs (spin-polarised, light settings): 28 s (28 atoms, 12 k-points) and 2.3 min (14 atoms, 16 k-points) on 4 vCPUs (AMD EPYC).", "r²SCAN+U relaxation, 3 runs (spin-polarised): from 10 s (14 atoms, 5×5×5 k-mesh, 2 steps) to 21 s (28 atoms, 32 k-points, 7 steps) on 16 vCPUs (AMD EPYC), summing to 42 s.", "r²SCAN+U single point with band energies, 3 runs (28 atoms, 144 k-points, spin-polarised): from 33 s (bands at 30 k-points) to 53 s (bands at 145 k-points) on 16 vCPUs (AMD EPYC), summing to 2.0 min.", "Together these used 1.9 vCPU-hours."]}}